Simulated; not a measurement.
{"property": "how strain changes a hop's barrier", "host": "monoclinic HfO2", "formula": "HfO2", "defect": "an interstitial Ti", "symbol": "Ti_i", "method": "Plane-wave PAW DFT, in a supercell of 144 sites with one k-point away from Γ, Gaussian smearing of 0.01 eV and no symmetry, at 0 K and without vibrations, dispersion or spin–orbit coupling. The starts are the lowest form and the highest saddle of the lowest path for long-range travel that a search with elastic bands had found in r²SCAN, without strain and with an older build. r²SCAN relaxed the atoms to 0.005 eV/Å without strain, and to 0.01 at each strain of the series. The saddle, to twice those forces, came from a minimum-mode search that tested its curvature and order once but not its ends, and was mostly followed by relaxations across that mode and our own Newton steps along it. HSE06 and PBEsol each moved the atoms again, without strain. Each method has its own lattice and elastic constants, and its cutoff's middle is 570 eV in r²SCAN, 510 eV in HSE06 and 510 eV in PBEsol. Each relaxed cell was searched for lower electronic states. A strained one starts from the unstrained structure and magnetic order, so another form may come lower under strain. Dipoles come from the stress less the perfect supercell's, averaged over the defect's own symmetry. Charged formation energies have Kumagai and Oba's correction, with r²SCAN's static permittivity and its slope in the strain. Their dipoles take the band edge's own slope, in place of the program's estimated offset. A barrier is a plain difference of energies.", "known_error": "This kind missed its check against measurements. The main methods missed five measured migration volumes, all small, by 93% of their mean size on average. Only one was in a host with a gap, germanium, where r²SCAN has the right sign but over twice the size. No saddle's anisotropy was checked. A migration volume can depend on the supercell's size, mostly in oxides and Ge. In r²SCAN a larger supercell changed 13 of 77 migration volumes by over 10% and 0.5 Å³, with a median of 19% among those. Ten of them were among the 32 in oxides, and two among the five in Ge.", "definitions": "Strain and stress are positive in tension. The conventional cell's a lies along x and its b in the plane of x and y, and tensors are listed as xx, yy, zz, yz, xz and xy. The elastic dipole is minus the formation energy's slope in the strain, with the atoms' chemical potentials fixed. The relaxation volume is that energy's slope in the pressure, where 1 Å³ is 6.24 meV/GPa. It's the crystal's change of volume at a fixed number of sites. An atom's listed neighbours are only its nearest, and may leave out bonds that are over about a tenth longer. A charged defect's values depend on where its electrons go, and have the Fermi level tied to the valence band's top unless they name the conduction band. Where a strain splits either edge, dipoles and slopes take its mean. The barrier is the saddle's energy over the lowest form's, which needn't lie beside it, and leaves out the defect's formation. The migration dipole is the saddle's less the mean over the lowest form's orientations, and a positive migration volume means that pressure raises the barrier. Under biaxial strain the crystal is a film on the named plane with a free face, and under uniaxial stress a bar along the named direction with free sides, both by linear elasticity.", "notes": ["By the search, a change of spin on the way could lower the barrier.", "This charge needn't be the stable one at a given Fermi level.", "Without strain, one such path runs only along one line, or any equivalent one, and the search found none as low that spreads further.", "At some strains the program doubted the state or energy of the lowest form (replaced_spins)."], "host_crystal": {"space_group": "P2_1/c", "a_b_c_Å": {"r²SCAN": [5.113, 5.182, 5.295], "HSE06": [5.127, 5.174, 5.302], "PBEsol": [5.096, 5.177, 5.271]}, "β_in_r²SCAN_degrees": 99.5, "volume_per_atom_Å3": {"r²SCAN": 11.53, "HSE06": 11.56, "PBEsol": 11.43}, "bulk_modulus_GPa": {"r²SCAN": 195, "HSE06": 209, "PBEsol": 185}, "elastic_constants_in_r²SCAN_GPa": {"C11": 346, "C12": 180, "C13": 97, "C15": 48, "C22": 431, "C23": 173, "C25": -9, "C33": 280, "C35": 8, "C44": 96, "C46": -11, "C55": 100, "C66": 142}, "band_gap_eV": {"r²SCAN": 4.59, "HSE06": 5.72, "PBEsol": 3.97}, "gap_under_pressure_meV_per_GPa": {"r²SCAN": 5.4, "HSE06": 0.4, "PBEsol": 9.3}}, "lowest_form": {"charge": 2, "net_spin_μB": 0, "structure_in_r²SCAN": {"point_group_within_0.1_Å": "-1", "in_words": "One Ti lies between the sites, with 4 O at 1.92 to 2.01 Å, 1 O at 2.48 Å and 2 Hf at 2.53 Å.", "nearest_atoms_Å": ["Ti 0.00 0.00 0.00", "O -0.10 -0.83 -1.73", "O 0.10 0.82 1.73", "O 0.52 1.75 -0.86", "O -0.52 -1.75 0.86", "O -2.17 1.20 0.10", "Hf -1.87 -0.26 1.69", "Hf 1.88 0.26 -1.68"]}, "Bader_charges_and_volumes_in_r²SCAN": "Ti +1.64 e and 8.4 Å³; the perfect host's Hf +2.73 e and 9.8 Å³; the perfect host's O -1.36 e and 12.4 Å³", "elastic_dipole_eV": {"r²SCAN": [1.8, 18.8, 9.6, 0.7, -1.3, 7.6], "HSE06": [2.4, 18.6, 11.2, 0.4, -2.0, 7.4], "PBEsol": [0.1, 17.0, 8.4, 0.8, -1.1, 7.9]}, "relaxation_volume_Å3": {"r²SCAN": 5.9, "HSE06": 6.9, "PBEsol": 4.9}, "relaxation_volume_with_the_Fermi_level_at_the_conduction_band_Å3": {"r²SCAN": 7.7, "HSE06": 7.0, "PBEsol": 7.9}}, "saddle": {"charge": 2, "net_spin_μB": 0, "structure_in_r²SCAN": {"point_group_within_0.1_Å": "1", "in_words": "One Ti lies between the sites, with 4 O at 1.80 to 2.08 Å, 1 O at 2.27 Å and 1 Hf at 2.60 Å. The host's other largest moves are Hf by 0.79 Å, O by 0.61 Å, O by 0.49 Å and O by 0.33 Å.", "nearest_atoms_Å": ["Ti 0.00 0.00 0.00", "O 0.95 -1.50 0.31", "O -1.31 1.23 -0.67", "O 1.14 1.28 1.03", "O 1.55 0.52 -1.29", "O -1.42 -1.55 -0.85", "Hf 0.28 -0.44 -2.55", "O 1.76 0.94 -3.87"]}, "Bader_charges_and_volumes_in_r²SCAN": "Ti +1.67 e and 8.3 Å³", "elastic_dipole_eV": {"r²SCAN": [19.9, 24.8, 25.0, 1.7, 6.6, -9.1], "HSE06": [19.1, 23.4, 26.0, 1.8, 6.5, -9.4], "PBEsol": [17.8, 24.3, 22.2, 1.3, 7.1, -8.7]}, "relaxation_volume_Å3": {"r²SCAN": 17.5, "HSE06": 16.7, "PBEsol": 16.1}, "relaxation_volume_with_the_Fermi_level_at_the_conduction_band_Å3": {"r²SCAN": 19.2, "HSE06": 16.8, "PBEsol": 19.0}}, "hop": {"largest_moves_between_its_ends": "Ti by (-1.0, -0.2, -3.2) Å and Hf by (1.0, 0.3, -1.6) Å", "barrier_eV": {"r²SCAN": 2.85, "HSE06": 2.84, "PBEsol": 2.74}, "migration_dipole_eV": {"r²SCAN": [18.1, 6.0, 15.4, 1.7, 7.9, -9.1], "HSE06": [16.6, 4.9, 14.8, 1.8, 8.6, -9.4], "PBEsol": [17.7, 7.3, 13.8, 1.3, 8.2, -8.7]}, "migration_volume_Å3": {"r²SCAN": 11.6, "HSE06": 9.8, "PBEsol": 11.1}, "slopes_of_the_barrier": {"meV_per_%_of_biaxial_strain": {"(0 0 1)": {"r²SCAN": -70, "HSE06": -49, "PBEsol": -98}}, "meV_per_%_of_strain_under_uniaxial_stress": {"[1 0 0]": {"r²SCAN": -104, "HSE06": -88, "PBEsol": -93}}}, "classical_rates_with_an_assumed_prefactor_of_1e13_per_s": {"at_400_°C": {"log10_of_hops_per_s": {"r²SCAN": -8.4, "HSE06": -8.3, "PBEsol": -7.5}, "factor_at_1_GPa_of_pressure": {"r²SCAN": 0.29, "HSE06": 0.35, "PBEsol": 0.3}, "range_of_the_methods_in_decades": 0.8}, "at_1000_°C": {"log10_of_hops_per_s": {"r²SCAN": 1.7, "HSE06": 1.8, "PBEsol": 2.1}, "factor_at_1_GPa_of_pressure": {"r²SCAN": 0.52, "HSE06": 0.57, "PBEsol": 0.53}, "range_of_the_methods_in_decades": 0.4}}}, "agreement_of_the_methods": "Each of the defect's volumes and slopes has 3 methods. Of the 7 that aren't close to zero, they agree on every sign, and their range is a median 15% of the largest size.", "series_in_r²SCAN": {"hydrostatic_pressure": {"volume_change_%": [-1.5, 0.0, 1.5], "pressure_GPa": [2.81, 0.0, -3.03], "lowest_form": {"mean_distance_from_Ti_to_its_4_nearest_O_Å": [1.967, 1.968, 1.969]}, "saddle": {"mean_distance_from_Ti_to_its_3_nearest_O_Å": [1.898, 1.904, 1.91]}, "barrier_eV": [3.067, 2.855, 2.654]}, "biaxial_strain_on_(0 0 1)": {"strain_%": [-2.0, -1.0, 0.0, 1.0, 2.0], "stress_GPa": [-8.93, -4.41, 0.0, 4.25, 8.31], "volume_change_per_unit_strain": 1.05, "lowest_form": {"mean_distance_from_Ti_to_its_4_nearest_O_Å": [1.977, 1.97, 1.968, 1.965, 1.961]}, "saddle": {"mean_distance_from_Ti_to_its_3_nearest_O_Å": [1.908, 1.904, 1.904, 1.906, 1.91]}, "barrier_eV": [2.934, 2.912, 2.855, 2.775, 2.677]}, "uniaxial_stress_along_[1 0 0]": {"strain_%": [-1.0, 0.0, 1.0], "stress_GPa": [-2.36, 0.0, 2.48], "volume_change_per_unit_strain": 0.52, "lowest_form": {"mean_distance_from_Ti_to_its_4_nearest_O_Å": [1.972, 1.968, 1.963]}, "saddle": {"mean_distance_from_Ti_to_its_3_nearest_O_Å": [1.903, 1.904, 1.905]}, "barrier_eV": [2.961, 2.855, 2.755]}}, "run_times": ["r²SCAN relaxation and search for lower states of the perfect supercell, in the DFT code (144 atoms): 178 s on 16 vCPUs (AMD EPYC).", "r²SCAN relaxation and search for lower states, in the DFT code (145 atoms): 1,109 s on 16 vCPUs (AMD EPYC).", "r²SCAN relaxations and searches for lower states under strain of the perfect supercell, in the DFT code, 3 runs (144 atoms): 237 to 475 s each on 16 vCPUs (AMD EPYC).", "r²SCAN relaxations and searches for lower states under strain, in the DFT code (145 atoms): 8,563 s on 16 vCPUs (AMD EPYC).", "r²SCAN saddle search and search for lower states, in the DFT code (145 atoms): 1,283 s on 16 vCPUs (Intel Xeon).", "r²SCAN saddle searches and searches for lower states under strain, in the DFT code (145 atoms): 5,421 s on 16 vCPUs (AMD EPYC).", "HSE06 relaxation and search for lower states of the perfect supercell, in the DFT code (144 atoms): 42 s on one H200.", "HSE06 relaxation and search for lower states, in the DFT code (145 atoms): 129 s on one H200.", "HSE06 saddle search and search for lower states, in the DFT code (145 atoms): 89 s on one H200.", "PBEsol relaxation and search for lower states of the perfect supercell, in the DFT code (144 atoms): 105 s on 8 vCPUs (AMD EPYC).", "PBEsol relaxation and search for lower states, in the DFT code (145 atoms): 549 s on 8 vCPUs (AMD EPYC).", "PBEsol saddle search and search for lower states, in the DFT code (145 atoms): 607 s on 8 vCPUs (AMD EPYC)."]}